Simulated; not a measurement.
{"formula": "Rb2UI4Cl2", "space_group": "C2/m", "property": "refractive index and optical absorption", "method": {"name": "r²SCAN+U by independent particles, moved to HSE06's gap, without excitons, local fields, phonons or spin–orbit coupling", "program": "dft", "known_error": "We have no test on magnets, and in our tests on 54 other crystals with direct gaps over 1.2 eV, it missed the refractive index measured below the gap by 3% on average."}, "notes": ["In a magnet one shift for all transitions is crude, and those within an ion's own shell, which colour many such crystals, are missing. With uranium, spin–orbit coupling could lower the edge by anything from almost nothing to about 1.2 eV, and no value from this spectrum is corrected for that. If p, d or f levels of uranium and I form a band edge, spin–orbit coupling mixes them, which can brighten a weak or forbidden transition, though not one that parity forbids, and can shrink the spread between polarisations. r²SCAN+U misplaces the f levels of uranium, so the transitions from or to them are unreliable.", "Spin–orbit coupling, which is left out, splits a partly filled f shell, and may change the gap and this spectrum markedly.", "The onsets share the error of HSE06's gap. We have no test on such magnets, and in our tests on four magnetic dioxides of actinides HSE06 missed the measured gap by 0.3 eV on average.", "Coordinates of k are in the reciprocal axes of the conventional cell.", "The remaining notes are on the crystal's structure and ground state.", "The ground state's moments on uranium are the spins alone, without the orbital moments that spin–orbit coupling brings. The real moments on uranium, and their order, may be quite different, or they may vanish.", "In our tests on UO₂, CeO₂ and CeF₃, the gap in r²SCAN+U was about 1 to 3 eV too narrow (against the measured gaps in Chen and Kaltsoyannis, J. Phys. Chem. C 126, 11426, 2022; Lukens et al., Chemical Science, 2023; and Itoh et al., Journal of Luminescence, 2009).", "With spin–orbit coupling a gap in r²SCAN+U is usually too narrow, so it needn't be nearer the real one than the gap without.", "r²SCAN+U can choose the wrong magnetic order, or give one to a crystal that really has none."], "caution": "The crystal's structure or ground state is in some doubt; see the notes after the results.", "values": {"refractive_index_at_long_wavelengths": 1.88, "electronic_permittivity": 3.53, "refractive_index_at_589_nm": 1.95, "refractive_index_at_589_nm_by_polarisation": {"at 48° from c": 1.87, "at 39° from a": 1.97, "along b": 2.0}, "birefringence_at_long_wavelengths": 0.099, "birefringence_at_589_nm": 0.135, "abbe_number": null, "onset_of_direct_absorption_at_1_per_μm_eV": 2.73, "onset_above_band_gap_eV": 0.27, "onset_of_direct_absorption_at_10_per_μm_eV": 4.27, "direct_absorption_at_589_nm_per_μm": 0, "efficiency_of_an_ideal_solar_cell_0.5_μm_thick_by_direct_absorption_percent": 6.6}, "structure": {"cell": {"a": 13.318, "b": 8.478, "c": 6.657, "beta": 98.55}, "sites": [["Rb", "4i", 0.3408, 0, 0.7104], ["U", "2a", 0, 0, 0], ["I", "8j", 0.1053, 0.2566, 0.7872], ["Cl", "4i", 0.1492, 0, 0.2943]], "relaxed_in": "r²SCAN+U (U = 1 eV on uranium)", "starting_structure": "a calculated one from the Alexandria database"}, "ground_state": {"method": "r²SCAN+U", "program": "dft", "energy_above_hull_meV_per_atom": 13, "magnetic_order": "ferromagnetic", "kind_of_order_is_decided_in_this_method": false}, "notes_on_the_results": {"notes": ["Every transition is moved up by 0.93 eV, which makes the least direct gap 2.46 eV, as in HSE06. That is also its band gap.", "The transition across r²SCAN+U's least direct gap, at the zone-boundary point k = (0, 0, 0.5), is forbidden or nearly so: its Kane energy 2|p|²/m is under 0.01 eV. The first transition at that point whose mean Kane energy is 1 eV or more lies 2.28 eV higher.", "Some polarisation reaches 1 per μm at 2.71 eV, and at 3.11 eV all of them do, a spread of 0.40 eV. The first polarisation lies along b and the last at 35° from a, 90° apart. In between, the strongest absorption falls back to 0.34 per μm, at 2.95 eV.", "Up to 9 eV, the mean ε₂, smoothed by 0.1 eV, has peaks of 1.9 at 4.9 eV, 3.0 at 6.4 eV and 5.9 at 8.4 eV.", "The mean index rises by 0.0741 from 656 to 486 nm, for an Abbe number of 12.8, which doesn't count, since the crystal absorbs at or near those wavelengths.", "Sunlight (AM1.5G) offers 6.6 mA/cm² above the band gap of 2.46 eV, of which a film 500 nm thick on a mirror, with no reflection at its front, absorbs 3.3. With only the radiative loss of a perfect absorber with that gap, a film's efficiency would be 6.6%.", "The remaining notes are on the crystal's structure and ground state.", "The magnetic order is undecided, since the lowest states are too close to rank with confidence.", "The gap depends on the order: in r²SCAN+U and on the same k-points, another state, with opposed spins and no net moment, has a gap that is 0.15 eV wider."]}, "run_times": {"this_property": ["HSE06 single point with band energies, 2 runs (9 atoms, 30 k-points, bands at 4 k-points, spin-polarised): 13 to 79 min each on 16 vCPUs (Intel Xeon).", "PBEsol+U single point, 2 runs (9 atoms, 9 k-points, spin-polarised): 16 to 50 s each on 4 vCPUs (Intel Xeon).", "PBEsol+U search for the lowest filling of the orbitals (9 atoms, 9 k-points, spin-polarised, light settings): 2.7 min on 4 vCPUs (Intel Xeon).", "r²SCAN+U single point with independent-particle optics, 2 runs (9 atoms, 144 k-points, spin-polarised): 2.0 min (1 k-point for the optics, 33 empty bands) and 16 min (74 empty bands, k·p interpolation between the k-points) on 16 vCPUs (Intel Xeon).", "Together these used 30 vCPU-hours."]}}